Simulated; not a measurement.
{"formula": "SrMgZn2Ge2", "space_group": "P-3m1", "property": "Bader charges", "method": {"name": "r²SCAN, with Bader's analysis of the density", "program": "our DFT code", "known_error": "In our tests on over 100 crystals, our DFT code's and VASP's mean charges of an element differed by 0.01 e in the median, and by about 0.3 e at most, in perchlorates, where our DFT code's match a calculation with all the electrons."}, "notes": ["A Bader charge is not an oxidation state: in a salt it's usually smaller, and in an alloy it also counts how the atoms share the space.", "Our own script averages the atoms' charges, and gives any maximum of the density on a bond between two like atoms of a non-metal or metalloid to those atoms.", "Electrons between the atoms, as in an electride, count as an atom's unless the density has a maximum there."], "values": {"mean_charges_e": {"Sr": 1.37, "Mg": 1.61, "Zn": -0.19, "Ge": -1.3}, "mean_basin_volumes_Å3": {"Sr": 19.8, "Mg": 6.5, "Zn": 19.3, "Ge": 29.9}}, "structure": {"cell": {"a": 4.271, "c": 7.896}, "sites": [["Sr", "1a", 0, 0, 0], ["Mg", "1b", 0, 0, 0.5], ["Zn", "2d", "1/3", "2/3", 0.3124], ["Ge", "2d", "1/3", "2/3", 0.7319]], "relaxed_in": "r²SCAN", "starting_structure": "a calculated one from the Alexandria database"}, "ground_state": {"method": "r²SCAN", "program": "our DFT code", "energy_above_hull_meV_per_atom": 43, "magnetic_order": "none"}, "run_times": {"this_property": ["Our DFT code, r²SCAN single point with Bader charges (6 atoms, 972 k-points): 18 s on 4 vCPUs (AMD EPYC)."]}}